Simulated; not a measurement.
{"formula": "FeRuIr2", "space_group": "P4/mmm", "property": "magnetic ground state among collinear orders", "method": {"name": "r²SCAN", "program": "dft", "known_error": "On metals of V to Ni other than oxides and halides in our tests, it told rightly whether a magnet has a net moment or is an antiferromagnet in 82 of 96, made strong magnets' net moments 14% too large on average, and gave moments to 13 of 22 that have no magnetic order. Its competing phases and elements may have used any of our builds. Put on one zero, their energies agreed within 0.13 meV per atom in nine of ten, but about one magnetic run in fifty ended in another state."}, "notes": ["The moments are spins alone, and a site's is that within a sphere whose radius is about 0.4 of its atom's shortest bond.", "The values with spin–orbit coupling rest on a further run, with no atom moved and the spins started along c. All the others leave it out.", "r²SCAN puts the magnetic metals Cr, Fe and Co too low in energy beside many of their compounds, so one that has been made can seem unstable, most of all where that element is among its competing phases.", "Plain r²SCAN's moments in the antiferromagnetic metals that we tested were about right where the measured ones are large, but 1 to 2 μB too high where those are about 2 μB or less. Plain r²SCAN also gives moments, small or large, to many metals that have no magnetic order."], "caution": "Some of these results are doubtful; see the notes after them.", "structure": {"cell": {"a": 2.71, "c": 7.373}, "sites": [["Fe", "1a", 0, 0, 0], ["Ru", "1b", 0, 0, 0.5], ["Ir", "2h", 0.5, 0.5, 0.2443]], "relaxed_in": "r²SCAN", "starting_structure": "a calculated one from the Alexandria database"}, "values": {"magnetic_order": "antiferromagnetic", "kind_of_order_is_decided_in_this_method": true, "net_moment_μB_per_formula_unit": 0.0, "site_moments_μB": {"Fe": [3.07, -3.07]}, "with_spin_orbit": {"sizes_of_spin_moments_μB": {"Fe": 3.06}}, "without_it_on_the_same_k_points": {"sizes_of_spin_moments_μB": {"Fe": 3.07}}, "list_of_orders": [{"order": "the ground state's order (spins opposed in all of the Fe–Fe pairs at 2.70 Å and all at 7.48 Å)", "energy_meV_per_magnetic_atom": -42}, {"order": "spins opposed in half of the Fe–Fe pairs at 2.70 Å and none at 7.48 Å", "energy_meV_per_magnetic_atom": -10.0}, {"order": "parallel spins", "energy_meV_per_magnetic_atom": 0}, {"order": "spins opposed in none of the Fe–Fe pairs at 2.70 Å and all at 7.48 Å", "energy_meV_per_magnetic_atom": 2.5}]}, "ground_state": {"method": "r²SCAN", "program": "dft", "energy_above_hull_meV_per_atom": 47}, "notes_on_the_results": {"notes": ["By their coarse meshes of k-points, the list's energies can be several meV off.", "Spins are opposed in all of the Fe–Fe pairs at 2.71 Å and in none at 3.83 Å. The spins form alternating (111) layers, 1.9 Å apart.", "This is the lowest state found from ten collinear starts. The list's distances and energies, per Fe, are from rougher runs with fewer k-points, on the structure relaxed from parallel spins. With the two compared states relaxed and with the full k-points, this state lies 65 meV per Fe below parallel spins. The list leaves out further states, from +13.8 up."]}}